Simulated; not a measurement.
{"formula": "PtAuAl4", "space_group": "P4/mmm", "property": "relaxed structure and formation energy", "method": {"name": "r²SCAN", "program": "our DFT code", "known_error": "On alloys and other crystals with few anions or none in our tests, it missed measured formation enthalpies by 0.05 eV per atom and volumes by 1.5% on average. Its competing phases and elements may have used one too. Put on one zero, their energies agreed within 0.13 meV per atom in nine of ten, but about one magnetic run in fifty ended in another state."}, "notes": ["A learned potential took the relaxation's first steps, and DFT finished it. No distortion of lower symmetry was looked for, except any that an order of spins or orbitals brings, so the crystal may be unstable against one.", "The values with spin–orbit coupling rest on a further run, with no atom moved. All the others leave it out. In our tests on six compounds, our DFT code and VASP differed by 0.01 eV per atom on average in the coupling's effect on the formation energy.", "The hull is built from a list of measured and predicted phases of these elements, in the same method. Most of those were relaxed by a learned potential and then loosely by DFT, which in a few left the potential's cell as it was.", "In our tests the cohesive energies of 22 transition metals missed by 0.4 eV per atom on average, and a compound carries its elements' errors in proportion.", "The states at the Fermi level are averaged over about 0.1 eV.", "The formation energy is relative to fcc Pt, fcc Au and fcc Al.", "Our list of phases has no other structure of this formula, so none was compared."], "values": {"formation_energy_eV_per_atom": -0.735, "energy_above_hull_meV_per_atom": 0, "cohesive_energy_eV_per_atom": 4.65, "band_gap_eV": 0.0, "states_at_fermi_level_per_eV_per_atom": 0.34, "unenhanced_sommerfeld_coefficient_mJ_per_K2_per_mol_of_atoms": 0.8, "density_g_per_cm3": 7.84, "volume_Å3_per_atom": 17.65, "magnetic_order": "none", "formation_energy_with_spin_orbit_eV_per_atom": -0.759, "band_gap_with_spin_orbit_eV": 0.0, "states_at_fermi_level_with_spin_orbit_per_eV_per_atom": 0.35, "dimensions_of_bonding": 3, "is_polar": false, "nearest_neighbours_Å": {"Pt–Al": 2.55, "Au–Al": 2.61}, "neighbours": {"Pt": "8 Al at 2.55 Å [cube]", "Au": "8 Al at 2.61 Å [cube]", "Al": "2 Pt at 2.55 Å, 2 Au at 2.61 Å and 6 Al (1 at 2.89, 4 at 2.97 and 1 at 3.11 Å)"}, "lowest_mixture_of_other_formulas": [{"formula": "PtAu2Al6", "space_group": "C2/m", "share_of_atoms": 0.75, "formation_energy_eV_per_atom": -0.657, "structure_is_from": "Alexandria"}, {"formula": "PtAl2", "space_group": "Fm-3m", "share_of_atoms": 0.25, "formation_energy_eV_per_atom": -0.966, "structure_is_from": "the Materials Project"}], "energy_above_that_mixture_meV_per_atom": -1}, "structure": {"cell": {"a": 4.2, "c": 6.004}, "sites": [["Pt", "1a", 0, 0, 0], ["Au", "1d", 0.5, 0.5, 0.5], ["Al", "4i", 0, 0.5, 0.2407]], "relaxed_in": "r²SCAN", "before_relaxation": {"source": "a calculated one from the Alexandria database", "space_group": "P4/mmm", "cell": {"a": 4.223, "c": 6.063}, "sites": [["Pt", "1a", 0, 0, 0], ["Au", "1d", 0.5, 0.5, 0.5], ["Al", "4i", 0, 0.5, 0.241]]}}, "notes_on_the_results": {"notes": ["The relaxed crystal is itself among the listed phases, one from Alexandria.", "No lower state came from starting with parallel spins."]}, "run_times": {"relaxation_and_ground_state": ["The learned potential PET-MAD, first guess at the structure, which DFT may not use (6 atoms): 11 s on 4 vCPUs (AMD EPYC).", "Our DFT code, r²SCAN single point, 5 runs (6 atoms): from 5 s (294 k-points, light settings) to 10 s (810 k-points) on 4 vCPUs (AMD EPYC), summing to 39 s.", "Our DFT code, r²SCAN relaxation (6 atoms, 392 k-points, 5 steps): 9 s on 4 vCPUs (AMD EPYC).", "Our DFT code, r²SCAN single point with band energies (6 atoms, 400 k-points, bands at 207 k-points): 12 s on 4 vCPUs (AMD EPYC).", "Our DFT code, r²SCAN single point with density of states (6 atoms, 245 k-points, 1,960-point k-mesh for the density of states): 8 s on 4 vCPUs (AMD EPYC).", "Our DFT code, r²SCAN+SOC single point with density of states (6 atoms, 245 k-points, 1,960-point k-mesh for the density of states): 13 s on 16 vCPUs (AMD EPYC).", "Together these used 8.7 vCPU-minutes."]}}